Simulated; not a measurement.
{"formula": "RbNpBr6", "space_group": "C2/m", "property": "effective masses", "method": {"name": "r²SCAN+rVV10 without spin–orbit coupling or phonons, as the bare bands' conductivity masses, averaged over each edge's carriers at 300 K", "program": "The DFT code and BoltzTraP2 26.3.1"}, "notes": ["A carrier's mass is the harmonic mean over directions.", "The distance to the next band is the least at one k-point, among the states within 0.1 eV of the edge.", "The moments are held in their order, which a real crystal may have lost at 300 K. Another order, even of nearly the same energy, can halve or double a heavy mass.", "Values are capped at 50 mₑ. A heavier mass is only rough, and the interpolation's noise can make it far too light.", "In reality an actinide's 5f bands are much changed by spin–orbit coupling and by correlation, which are left out, so the figures for any edge that is made of them are only a rough guide.", "The remaining notes are on the crystal's structure and ground state.", "A partly filled 5f shell has several states in r²SCAN, and a calculation can end in one that is up to 0.1 eV per atom above the lowest, with another gap and another ranking of the magnetic orders.", "The ground state's moments on neptunium are the spins alone, without the orbital moments that spin–orbit coupling brings. The real moments on neptunium, and their order, may be quite different, or they may vanish.", "r²SCAN puts the filled 5f levels of neptunium too high and the empty ones too low, so the real gap may be much wider than r²SCAN's, as it was by 1.5 to 2 eV in our tests of three dioxides.", "r²SCAN+rVV10 can choose the wrong magnetic order, or give one to a crystal that really has none."], "caution": "Some of these results are doubtful; see the notes after them.", "structure": {"cell": {"a": 8.609, "b": 10.35, "c": 6.68, "beta": 105.29}, "sites": [["Rb", "2a", 0, 0, 0], ["Np", "2d", 0, 0.5, 0.5], ["Br", "4i", 0.2118, 0, 0.5814], ["Br", "8j", 0.1096, 0.3192, 0.7889]], "relaxed_in": "r²SCAN+rVV10", "starting_structure": "a calculated one from the Alexandria database"}, "values": {"electron_mass_mₑ": 3.5, "electron_masses_by_direction_mₑ": {"at 10° from [10−1]": 1.9, "at 22° from the normal to the ab plane": 3.2, "along b": "over 50"}, "electron_density_of_states_mass_mₑ": 3.6, "effective_density_of_conduction_states_at_300_K_per_cm3": 1.7e+20, "distance_to_the_next_conduction_band_of_its_spin_eV": 0.05, "hole_mass_mₑ": 4.5, "hole_masses_by_direction_mₑ": {"along b": 2.8, "at 14° from c": 4.1, "at 14° from the normal to the bc plane": 15}, "hole_density_of_states_mass_mₑ": 4.9, "effective_density_of_valence_states_at_300_K_per_cm3": 2.7e+20, "distance_to_the_next_valence_band_of_its_spin_eV": 0.23}, "ground_state": {"method": "r²SCAN+rVV10", "program": "dft", "energy_above_hull_meV_per_atom": 48, "magnetic_order": "antiferromagnetic"}, "notes_on_the_results": {"notes": ["Electrons: 1.91 mₑ at 10° from [10−1], 3.16 at 22° from the normal to the ab plane and 64 along b, with a harmonic mean of 3.50. Their density-of-states mass, with all bands and valleys, is 3.65 mₑ. At the edge's own wavevector, the next band of its spin lies 0.19 eV higher. Among the states within 0.1 eV of the edge, that vertical distance falls to about 0.05 eV.", "HSE06 puts a band edge in another valley, so the masses may differ from these.", "The gap of these bands, 0.66 eV, is well under HSE06's, 1.44, so their edges may be other states than the real ones, or have other shapes.", "The magnetic cell is twice as large as the crystal's primitive cell. That folds the bands, so the next band can be the same one, brought from another wavevector.", "The remaining notes are on the crystal's structure and ground state.", "The crystal's structure is within 0.1 Å of space group R-3m.", "The crystal's strongest bonds, judged by their lengths, formed layers before its relaxation, and now form a three-dimensional network."], "on_the_method": {"known_error": "We have no test on magnets or on bands as narrow as its electrons' and holes', whose masses depend strongly on the functional, and whose real carriers often hop as small polarons."}}, "run_times": {"this_property": ["r²SCAN+rVV10 single point with band energies, 5 runs (16 atoms, 72 k-points, spin-polarised): from 30 s (bands at 14 k-points) to 94 s (bands at 320 k-points) on 16 vCPUs (AMD EPYC), summing to 5.5 min.", "BoltzTraP2, band interpolation and Boltzmann transport (16 atoms, 14 bands, 271 irreducible k-points): 7 s on 4 vCPUs (AMD EPYC).", "Together these used 88 vCPU-minutes."]}}